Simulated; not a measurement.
{"formula": "K8ZnTl10", "space_group": "P4/nnc", "property": "spin–orbit splittings at the band edges", "method": {"name": "r²SCAN with spin–orbit coupling", "program": "dft", "known_error": "In our tests on 11 semiconductors with no atom heavier than tellurium, r²SCAN's split-off energies were typically 5% under the measured ones (in Carrier and Wei, arXiv:cond-mat/0403409), while its gaps are usually too narrow, and its spin splittings have had only one test against measurement (Sakano et al., arXiv:1205.3005)."}, "notes": ["The bands, and so the gap, were made self-consistent with spin–orbit coupling, with no atom moved.", "The remaining notes are on the crystal's structure and ground state.", "With spin–orbit coupling a gap in r²SCAN is usually too narrow, so it needn't be nearer the real one than the gap without."], "caution": "The crystal's structure or ground state is in some doubt; see the notes after the results.", "values": {"r²SCAN_gap_without_the_coupling_eV": 0.2, "r²SCAN_gap_with_the_coupling_eV": 0.0}, "structure": {"origin_choice": 2, "cell": {"a": 10.326, "c": 13.855}, "sites": [["K", "16k", 0.0462, 0.6752, 0.1041], ["Zn", "2a", 0.25, 0.25, 0.25], ["Tl", "4e", 0.25, 0.25, 0.041], ["Tl", "16k", 0.0104, 0.1552, 0.3389]], "relaxed_in": "r²SCAN", "starting_structure": "a measured one from the Crystallography Open Database"}, "ground_state": {"method": "r²SCAN", "program": "dft", "energy_above_hull_meV_per_atom": 0, "magnetic_order": "none"}, "notes_on_the_results": {"notes": ["With the coupling any gap is under 0.05 eV in this functional, so there are no band edges to tell of.", "The remaining notes are on the crystal's structure and ground state.", "In r²SCAN, a gap as narrow as this crystal's is often half the real one, or less.", "Spin–orbit coupling takes the ground state's density of states at the Fermi level from 0.00 to 0.21 per eV per atom."]}, "run_times": {"this_property": ["r²SCAN+SOC single point with band energies (38 atoms, 18 k-points, with a search for the band edges over many further k-points): 96 s on 16 vCPUs (AMD EPYC)."]}}